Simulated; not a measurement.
{"material": "amorphous In₇Se₆₉Te₂₄", "family": "selector and phase-change alloys", "design": {"base": "Se", "second": "Te", "second_percent": 24, "third": "In", "third_percent": 7, "fourth": null, "fourth_percent": 0}, "nominal_atomic_percent": {"In": 7.0, "Se": 69.0, "Te": 24.0}, "method": "One cell of this glass. A learned potential (a NEP) made a melt of about 100 atoms at 1400 K. The DFT code then cooled it on r²SCAN+rVV10's own forces, from 1200 to 300 K at 14 K/ps under 0.3 GPa, at Γ, with large-core PAW datasets, a cutoff of 300 eV, a smearing of 0.15 eV, steps of 10 fs and a loose convergence of the electrons. It then relaxed the atoms and the volume at 0 K, with its usual datasets. One cell's values scatter about the glass's. The load was chosen to bring six trial glasses near their measured densities when a learned potential cooled them. So fast a quench leaves more disorder than a real glass has, and the composition may really crystallise or unmix. The DFT code calculated the cells in r²SCAN+rVV10 at Γ, without spin. A cell counts as relaxed if no force is over 0.15 eV/Å. A learned potential proposes how the ions follow a strain or a field, and directions in which it slides are pinned. That can leave one cell's modulus a fifth too high. The moduli are Voigt's averages, an upper bound. Neighbours are counted within 0.4 Å of the sum of their covalent radii but not across four-membered rings, and their means are over the atoms. The mean bond length averages each kind of bond's median. The formation energy is from the elements' crystals, in the same build and at the same cutoff but on their own k-meshes, with no correction. The electrons' responses are plain r²SCAN's. ε∞ and the Born charges are by perturbation theory, on a shifted 2×2×2 mesh. The spectrum is the DFT code's, of independent electrons on a 2×2×2 mesh, with the empty bands raised by HSE06's shift. Tauc's line is fitted where α is 100,000 to 400,000 per cm. The index is at 1550 nm, from that spectrum alone. The index leaves out the defects' absorption, below the Tauc gap or under 0.25 eV in r²SCAN. From that cut up to the foot of the range of Tauc's fit, or to 0.2 eV above the cut if that is higher, ε₂ is capped by a curve of Tauc's form, (1 − cut/E)², which is scaled to meet the spectrum there, so that ε₂ falls to zero with no step. That shape is a choice. The cut, and the share of ε₂ that the cap keeps, are the whole glass's. A nearly gapless cell's index can be a fifth from the others'. In plain r²SCAN this cell's gap is 1.05 eV at Γ, but 0.98 eV on the spectrum's mesh, so a gap at Γ overstates its band gap.", "check_against_measurements": "None of these values has been checked against measurements.", "atoms_in_the_cell": {"In": 6, "Se": 68, "Te": 24}, "density_g_per_cm3": 4.825, "youngs_modulus_gpa": null, "mean_coordination": 2.245, "mean_bond_length_angstrom": 2.533, "formation_energy_ev_per_atom": -0.007, "static_dielectric_constant": 15.864, "refractive_index": 3.113, "tauc_gap_ev": null, "bulk_modulus_gpa": null, "shear_modulus_gpa": null, "electronic_dielectric_constant": 9.832, "hse06_gap_between_levels_at_gamma_ev": 1.493, "failures": [], "structure_relaxed_by_dft": {"cubic_cell_side_angstrom": 14.642, "positions_angstrom": {"In": [[1.457, 12.615, 1.436], [2.139, 2.543, 5.341], [3.203, 4.328, 12.056], [14.362, 5.37, 7.712], [4.678, 1.021, 7.181], [5.179, 1.787, 2.493]], "Se": [[6.747, 4.535, 11.818], [2.616, 5.809, 4.101], [10.491, 11.828, 3.751], [13.233, 1.359, 7.519], [1.049, 0.99, 3.554], [13.771, 11.546, 8.864], [3.634, 4.529, 9.504], [10.229, 5.407, 9.504], [10.132, 13.862, 8.852], [3.088, 10.313, 3.47], [4.749, 2.594, 4.96], [12.218, 7.745, 2.169], [9.45, 10.723, 14.484], [9.4, 14.277, 13.384], [14.164, 7.59, 12.058], [3.319, 0.84, 10.946], [5.667, 8.663, 5.905], [9.076, 0.541, 2.971], [0.753, 3.692, 12.608], [4.642, 14.479, 0.832], [4.826, 10.225, 9.193], [9.92, 10.094, 8.866], [2.858, 11.15, 14.504], [4.89, 8.04, 10.107], [3.799, 5.561, 6.148], [12.8, 3.434, 0.948], [4.963, 14.065, 11.809], [7.364, 5.863, 4.704], [13.914, 11.234, 2.084], [2.528, 12.707, 5.741], [10.503, 1.597, 14.094], [10.702, 14.086, 4.334], [12.323, 1.844, 2.621], [3.084, 9.243, 1.341], [4.242, 6.794, 2.757], [4.693, 13.115, 6.462], [12.329, 12.218, 7.168], [6.862, 4.331, 7.735], [6.611, 9.904, 7.688], [7.341, 3.111, 1.767], [2.649, 13.901, 3.585], [10.677, 7.035, 11.144], [13.077, 4.091, 9.604], [0.027, 4.572, 1.763], [1.824, 10.381, 10.829], [2.202, 1.598, 7.709], [9.172, 8.386, 14.475], [10.908, 4.488, 6.311], [7.45, 0.577, 7.077], [5.918, 11.421, 13.53], [1.619, 8.632, 12.352], [3.372, 6.401, 13.735], [8.109, 11.389, 12.655], [5.522, 2.943, 9.21], [1.552, 6.46, 9.184], [12.741, 7.216, 6.637], [0.674, 10.085, 7.597], [14.64, 4.03, 5.506], [5.326, 9.008, 13.567], [8.788, 11.203, 5.312], [6.561, 8.215, 11.793], [14.637, 2.647, 10.654], [11.785, 14.52, 10.395], [7.064, 14.21, 3.784], [3.188, 3.249, 1.422], [5.343, 3.067, 13.092], [6.287, 13.366, 10.022], [8.652, 4.869, 13.106]], "Te": [[0.921, 12.505, 12.234], [9.661, 9.103, 6.406], [11.083, 4.579, 3.751], [10.793, 2.032, 7.033], [11.92, 8.941, 9.913], [11.383, 13.009, 12.371], [14.074, 8.906, 0.93], [13.704, 6.021, 3.73], [3.063, 7.626, 7.447], [4.8, 5.041, 0.707], [12.583, 9.341, 13.053], [13.686, 14.042, 5.96], [5.569, 10.459, 4.03], [7.821, 6.286, 8.952], [8.861, 7.528, 3.533], [8.253, 3.503, 4.107], [6.389, 12.803, 1.675], [14.041, 9.206, 5.667], [12.854, 14.142, 1.519], [0.396, 0.107, 14.571], [8.009, 0.652, 9.511], [1.454, 13.941, 9.945], [10.368, 3.225, 12.15], [7.15, 8.306, 1.415]]}}, "notes_on_the_results": {"why_null": "Values of tauc_gap_ev that aren't known to be sound are left out. Values of youngs_modulus_gpa, bulk_modulus_gpa and shear_modulus_gpa that aren't known to be sound are left out."}, "run_times": ["melt and quench on a learned NEP in LAMMPS, and an anneal on PET-MAD-S 1.6, of which only 4 hot melts are used here, 6 runs (98 to 102 atoms): 703 to 1,105 s each on 4 vCPUs (AMD EPYC, Intel Xeon).", "r²SCAN+rVV10 dynamics in the DFT code, for one of a quench's four stages, 16 runs (98 to 102 atoms): 197 to 259 s each on one H100.", "r²SCAN+rVV10 relaxation, 4 runs (98 to 102 atoms): 144 to 419 s each on 8 vCPUs (AMD EPYC).", "r²SCAN optical spectrum and HSE06 levels in the DFT code, 4 runs (98 to 102 atoms): 137 to 185 s each on 16 vCPUs (AMD EPYC).", "r²SCAN+rVV10 elastic constants in the DFT code, with the ions' moves proposed by the learned potential PET-MAD-S 1.6, 4 runs (98 to 102 atoms): 251 to 414 s each on 16 vCPUs (AMD EPYC, Intel Xeon).", "r²SCAN response to a field in the DFT code, 4 runs (98 to 102 atoms): 22 to 27 s each on one H100.", "r²SCAN+rVV10 force constants in the DFT code, along moves proposed by the learned potential PET-MAD-S 1.6, 4 runs (98 to 102 atoms): 159 to 769 s each on 16 vCPUs (AMD EPYC, Intel Xeon)."]}